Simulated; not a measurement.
{"formula": "Li4Ga3Si3O12Cl", "space_group": "P-43n", "property": "spin–orbit splittings at the band edges", "method": {"name": "r²SCAN with spin–orbit coupling", "program": "dft", "known_error": "In our tests on 11 semiconductors with no atom heavier than tellurium, r²SCAN's split-off energies were typically 5% under the measured ones (in Carrier and Wei, arXiv:cond-mat/0403409), while its gaps are usually too narrow, and its spin splittings have had only one test against measurement (Sakano et al., arXiv:1205.3005)."}, "notes": ["The bands, and so the gap, were made self-consistent with spin–orbit coupling, with no atom moved.", "The remaining notes are on the crystal's structure and ground state.", "The gap in r²SCAN is typically 20 to 30% too narrow, by our tests."], "structure": {"cell": {"a": 8.495}, "sites": [["Li", "8e", 0.171, 0.171, 0.171], ["Ga", "6c", 0.25, 0.5, 0], ["Si", "6d", 0.25, 0, 0.5], ["O", "24i", 0.0998, 0.3739, 0.6453], ["Cl", "2a", 0, 0, 0]], "relaxed_in": "r²SCAN", "starting_structure": "a calculated one from the Materials Project"}, "values": {"r²SCAN_gap_without_the_coupling_eV": 5.25, "r²SCAN_gap_with_the_coupling_eV": 5.24, "valence_top_at": "Γ", "conduction_bottom_at": "Γ", "valence_spin_splitting_meV": 0, "conduction_spin_splitting_meV": 0, "conduction_spin_splitting_coefficient_α_eV_Å": "under 0.05"}, "ground_state": {"method": "r²SCAN", "program": "dft", "energy_above_hull_meV_per_atom": 5, "magnetic_order": "none"}, "notes_on_the_results": {"notes": ["Without the coupling, the valence edge at Γ is a threefold level. With it, the second pair of levels there lies under 1 meV lower than the first, and the third 8.6 meV lower. The closest fit to one threefold level has a split-off energy of 8.6 meV. That doesn't count as a value, since without the coupling another level lies only 16 meV beyond it, and may be among those pairs.", "Without the coupling, the conduction edge isn't a threefold level that lies clear of the other bands, so it gets no split-off energy.", "Spins at the valence edge: the band's two branches lie within 1 meV of each other. At Γ the level is fourfold, or nearly, so no one linear coefficient describes it.", "Spins at the conduction edge: the band's two branches lie within 1 meV of each other. Near Γ they have no splitting that is linear in k, or one with a coefficient under 0.05 eV Å."]}, "run_times": {"this_property": ["r²SCAN+SOC single point with band energies (46 atoms, 3×3×3 k-mesh, with a search for the band edges over many further k-points): 2.1 min on 16 vCPUs (AMD EPYC)."]}}